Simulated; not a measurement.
{"formula": "K4Be3O5", "space_group": "C2/c", "property": "large polarons", "method": {"name": "r²SCAN, by Fröhlich's model and Feynman's solution of it, from the band masses, the Born charges and the vibrations at Γ", "program": "dft", "known_error": "In our tests on six simple semiconductors and halides, the electrons' coupling lay within 20% of the value that follows from measurements in five (listed by Devreese, arXiv:cond-mat/0004497) and was half of it in CuCl (whose measured phonon we took from memory), and holes, edges of d or f bands and compounds of Pb, Bi or Po weren't tested."}, "notes": ["Masses are in electron masses, at the polar phonons' energy from each band edge, and α is the Fröhlich coupling. The model leaves out short-range forces, which can trap a carrier whatever its α.", "Here k is in the reciprocal vectors of the cell that is given.", "The remaining notes are on the crystal's structure and ground state.", "The gap in r²SCAN is typically 20 to 30% too narrow, by our tests."], "structure": {"cell": {"a": 10.28, "b": 7.214, "c": 10.733, "beta": 118.1}, "sites": [["K", "8f", 0.1659, 0.107, 0.0937], ["K", "8f", 0.1726, 0.4203, 0.5767], ["Be", "4e", 0, 0.2314, 0.25], ["Be", "4e", 0, 0.5197, 0.25], ["Be", "4e", 0, 0.8096, 0.25], ["O", "4e", 0, 0.021, 0.25], ["O", "8f", 0.052, 0.324, 0.8783], ["O", "8f", 0.1274, 0.3609, 0.2672]], "relaxed_in": "r²SCAN", "starting_structure": "a calculated one from the Materials Project"}, "values": {"electron_frohlich_coupling": 3.56, "electron_polaron_binding_meV": 163, "electron_polaron_mass_m_e": 1.2, "hole_frohlich_coupling": 15.3, "hole_polaron_binding_meV": null, "hole_polaron_mass_m_e": null, "mean_longitudinal_polar_phonon_meV": 43}, "ground_state": {"method": "r²SCAN", "program": "dft", "energy_above_hull_meV_per_atom": 0, "magnetic_order": "none"}, "notes_on_the_results": {"notes": ["ε∞ is 2.56 and ε₀ is 7.75, and 1/ε∞ − 1/ε₀, as a mean over directions, is 0.261. The longitudinal polar modes that screen most lie between 18 and 121 meV. One mean stands for them only roughly.", "Electrons, at Γ: the conductivity mass is 0.52, and α uses ⟨√m⟩² = 0.52. Summed over the polar modes, α is 3.56, and with a mean phonon of 43 meV the length √(ħ/2mω) is 13.0 Å. The polaron is bound by 163 meV, and its mass is 1.2.", "Holes, at a point near k = (0.51, 0, −0.72): the conductivity mass is 13, and α uses ⟨√m⟩² = 9.6. Summed over the polar modes, α is 15.28, and with a mean phonon of 44 meV the length √(ħ/2mω) is 3.0 Å. The polaron is bound by 1210 meV, and its mass is 13000. With the band's anisotropy, the coupling adds to the polaron's mass, to first order, as α = 16.82 would in a round band. The polaron's binding and mass count as no value, since so strongly coupled a carrier may well trap itself and hop, which a large polaron's model doesn't describe. Many carriers would lie further from the edge than the band was followed, so the conductivity mass and the polaron's mass are rough.", "Each band within 0.12 eV of an edge is calculated out to 0.4 Å⁻¹ from it, and interpolated smoothly between the calculated directions. The conductivity mass is from the carriers' mean squared speed in those bands, by Boltzmann's weights. Their kT is set to two fifths of the phonons' energy, so that a parabolic band's current would be carried at that energy.", "For the coupling and the range of masses, a band is taken as a parabola in each direction, which understates α and the polaron's mass where it flattens further out. Where it doesn't reach the phonons' energy, the parabola is fitted where it comes nearest to that, and is rough. In the coupling, a split-off band counts by its Boltzmann factor at 300 K, or is left out if it's over 0.04 eV away and flat in some direction. A polaron's mass is the conductivity mass times the factor that Feynman's whole solution gives for the ellipsoid that best fits its band."]}, "run_times": {"this_property": ["r²SCAN DFPT Γ-point phonons, permittivity and Born charges with their ground state (24 atoms, 40 k-points, further k-points of its own for the field's response): 47 s on 16 vCPUs (AMD EPYC).", "r²SCAN single point with band energies, 2 runs (24 atoms, 40 k-points): 15 s (bands at 105 k-points) and 23 s (bands at 196 k-points) on 16 vCPUs (AMD EPYC).", "Together these used 23 vCPU-minutes."]}}